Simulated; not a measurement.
{"formula": "Nb3Pb", "space_group": "Pm-3n", "property": "plasma frequency and Fermi velocity", "method": {"name": "r²SCAN", "program": "The DFT code and BoltzTraP2 26.3.1", "known_error": "In our tests on 28 metals, its plasma frequencies missed the measured ones by 13% in the median and were mostly too high, most of all in the magnets Fe and FeSn, at 1.7 and 2.6 times the measured."}, "notes": ["BoltzTraP2 interpolated the bands from 60 irreducible k-points. The sums over the Fermi surface are at 300 K, without spin–orbit coupling. The plasma frequency is Drude's, unscreened. All electrons are taken to have one mean free path λ, which isn't calculated. Correlations that make electrons heavier are left out.", "These are the figures of the magnetic order that is given, and can change much with that order."], "caution": "The crystal's structure or ground state is in some doubt; see the notes after the results.", "values": {"plasma_frequency_eV": 3.28, "rms_fermi_velocity_1e5_m_per_s": 2.27, "resistivity_times_mean_free_path_1e-16_ohm_m2": 11.7, "spin_polarisation_of_current_percent": -13}, "structure": {"cell": {"a": 5.352}, "sites": [["Nb", "6c", 0.25, 0, 0.5], ["Pb", "2a", 0, 0, 0]], "relaxed_in": "r²SCAN", "starting_structure": "a measured one from the Crystallography Open Database"}, "ground_state": {"method": "r²SCAN", "program": "dft", "energy_above_hull_meV_per_atom": 34, "magnetic_order": "ferromagnetic", "kind_of_order_is_decided_in_this_method": false}, "notes_on_the_results": {"notes": ["The mean plasma frequency is 2.17 eV for the majority spin and 2.46 eV for the minority spin, which add in squares. In these sums the two spins have 0.63 and 0.90 states per eV and atom, with root-mean-square velocities of 2.34 and 2.22 × 10⁵ m/s. With one relaxation time, the current's spin polarisation is 13%, in favour of the minority spin.", "The remaining notes are on the crystal's structure and ground state.", "DFT often gives a metal weak moments that the real one lacks, so this one's may not be real."]}, "run_times": {"this_property": ["r²SCAN single point with band energies (8 atoms, 9×9×9 k-mesh, bands at 28 k-points, spin-polarised): 21 s on 4 vCPUs (AMD EPYC).", "r²SCAN single point with band energies, 2 runs (8 atoms, 9×9×9 k-mesh, spin-polarised): 11 s (bands at 60 k-points) and 17 s (bands at 320 k-points) on 16 vCPUs (AMD EPYC).", "BoltzTraP2, band interpolation and Boltzmann transport, 2 runs (8 atoms, 20 bands): 3 s (28 irreducible k-points) and 3 s (60 irreducible k-points) on 4 vCPUs (AMD EPYC).", "Together these used 9.3 vCPU-minutes."]}}